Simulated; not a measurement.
{"property": "capture of carriers at a defect's level", "host": "wurtzite GaN", "formula": "GaN", "space_group": "P6_3mc", "defect": "As on a site of N next to Zn on a site of Ga", "symbol": "As_N–Zn_Ga", "level": "(+3/+2)", "series": ["Capture at the levels of As_N–Zn_Ga in wurtzite GaN", "Capture at the (+3/+2) level of As_N in wurtzite GaN, alone and with a neighbouring defect", "Capture at the (+3/+2) level of Zn_Ga in wurtzite GaN, alone and with a neighbouring defect"], "method": "Every value is calculated by DFT, and not measured, in our plane-wave PAW DFT code. Each is under its method's name: the screened hybrid HSE06; DD-r²SCAN, which is r²SCAN with a share of 1/ε∞ = 0.184 of unscreened exact exchange; the middle-range hybrid HISS; or plain r²SCAN, whose gap is too narrow. The cell has 156 sites, on r²SCAN's lattice, with one mean-value k-point and smooth cutoffs centred on 480 eV (HSE06 and HISS) and 510 eV (DD-r²SCAN and r²SCAN). Each charge's start came from a search of many sites, shapes and spins in r²SCAN and HSE06, on an earlier build. HSE06 relaxed those starts. To find two states that a downhill path joins, one charge's structure is then given the other charge and relaxed. Each method relaxed both states at those spins, and followed each along the line through the minima, with closed shells kept unpolarised. Lower electronic states were searched for at both minima's structures, and not at the other points. The points take a looser SCF tolerance than the default, which moved a test's energy by under 0.2 meV. Where the carrier leaves its orbital on the defect, the difference of the two curves is extended as a straight line. Levels have Kumagai and Oba's correction (Phys. Rev. B 89, 195205), and count from that method's own band edges. The ions beyond the cell are added, as a second vibration that a point charge displaces, to the relaxation energies, Huang–Rhys factors, light, barriers and cross-sections. Cross-sections follow Alkauskas, Yan and Van de Walle (Phys. Rev. B 90, 075202), on each method's anharmonic curves. All take HSE06's electron–phonon coupling with the bands within 26 meV of the edge, uncorrected for the cell's charge, and a point charge's Sommerfeld factor at HSE06's harmonic mean mass. That analysis is by our own code. There is no spin–orbit coupling, dispersion term, vibrational entropy or narrowing of the gap by vibrations.", "lab_check": {"result": "This kind missed most of the marks that were set before it was compared with measurements. Only its levels passed. The figures are HSE06's, mostly for Si, Ge and GaN, and no gate oxide or silicon nitride was checked.", "levels": "Passed in HSE06 and DD-r²SCAN, and missed in the other two. 55 of 57 were found, and missed by 0.13 eV on average (10% of the gap), and by up to 0.67. DD-r²SCAN's missed by 0.13, HISS's by 0.18 and r²SCAN's by 0.28. Differences within a host missed by 0.14 eV, which is 90% of their mean size, though those over 0.2 eV had the right sign in 93% of pairs. The only three in oxides (Ga₂O₃ and ZnO) were all about 0.4 eV too shallow (34 to 71% of their depth). HSE06's gaps of GaN and AlN are 8% too narrow, and the other hybrids' 5 to 16% too wide. Oxides' gaps may be further off.", "relaxation_energies": "Missed. 20 were too large by 0.17 eV on average (53% of the measured mean), as an offset and not a factor, and the other hybrids' were larger still. In GaN about 0.07 eV of that comes from how the measured ones are defined. Changes within a host were good to 28%, and those over 0.1 eV had the right sign in 96% of pairs. Ten phonon energies were 37% too low, largely as they leave out the ions beyond the cell.", "light": "Missed. All 16 energies were too low, by 0.45 eV on average (17%; DD-r²SCAN's missed by 12% and HISS's by 11%) and by up to 1.3 in ZnO, though changes over 0.2 eV within a host all had the right sign. Ten widths in GaN were within 11% on average, but their order was unreliable.", "cross_sections": "Missed badly. 30 of 44 got a value. The 16 that release under three times their relaxation energy were off by a median factor of 10, and by up to 10⁵. The other 14 were off by a median factor of about 6,000, and by up to 10¹⁰ or more, nearly all too low, as were all 7 at attractive centres.", "barriers": "Missed. The cross-sections' own had a value for only 11, which missed by 0.02 eV on average, or as much as their size. Of the 16 classical barriers on the curves, 8 were under 0.1 eV, and the rest were 0.12 to 2.3 eV. So a high barrier or a small cross-section here doesn't show that the real capture is slow."}, "known_error": "A random sample, of 69 levels of 25 defects, was repeated in HSE06 in a cell about twice as large, at one k-point. In gaps over 2 eV the levels moved by 0.3% of the gap on average, the relaxation energies by 1.5% of their mean and the barriers by 5% of theirs. In narrower gaps those were 1.3%, 7% and 27%, the last mostly in a few cases. Cross-sections typically moved under twofold, but at worst by over 10⁵ (in Ge). By the later, fuller set of those repeats, about one in nine distances between the minima, and one in seven Huang–Rhys factors, moved by 10% or more. Searching 26 crossings in all coordinates changed their barriers by about 20% of their mean, and lowered 5 by over 0.1 eV. In a small cell, VASP's HSE06 repeated 172 sums of the two relaxation energies to 0.3% of their mean in the wider gaps, and to 0.5% in the narrower. In one more it ended in another electronic state, and was 55% higher. A barrier that rests on an extended curve is rough. Searching 61 defects again, with three times the random moves, found a lower state at 7 of their 183 stable charges (4%).", "definitions": "Q is the mass-weighted distance along the straight line from the higher charge's minimum (x = 0) to the lower's (x = 1). A charge's relaxation energy is its energy at the other's structure above its own minimum. Its phonon energy is from the cell's curvature along Q about that minimum, and its Huang–Rhys factor counts the phonons in its relaxation. A barrier on the curves is the least classical energy at which the two states meet, with the carrier at its band's edge. Tunnelling or a crossing off the line can make a real activation energy far lower, and a repulsive centre's field adds to it. Marcus's is (released − λ)²/4λ, for the mean relaxation energy λ, where the two are within twofold. A capture is inverted if it releases more than the final charge's relaxation energy. Light's energies are vertical ones, between the level and that band's edge. They're given where they lie in the gap and both charges keep the carrier on the defect, and don't show that it glows. A width is at half height, for a Gaussian. It takes one vibration along the line for all those in the cell, and so is narrower than they would give wherever soft and stiff ones both take part. A cross-section is for direct capture by many phonons alone, into one final structure, and is the coefficient over √(3kT/m), with the density-of-states mass. It leaves out capture through excited or hydrogen-like states, other vibrations, Auger capture and light, so a real one can be far larger. The carrier is taken to be in its band, though many oxides trap holes by themselves. A host's atom between the sites, with an empty site beside it, has sometimes just swung aside by about 1 Å, with its bonds whole. A small v is a vacancy.", "notes_with_values_in_HSE06_unless_they_name_another_method": ["Some of these results are doubtful; see the notes after them."], "band_gap_eV": {"HSE06": 3.21, "DD-r²SCAN": 3.69, "HISS": 4.06, "r²SCAN": 2.36}, "level_above_valence_band_eV": {"HSE06": 0.24, "DD-r²SCAN": 0.34, "HISS": 0.55, "r²SCAN": -0.48}, "distance_between_the_minima_u½Å": {"HSE06": 7.24, "DD-r²SCAN": 7.26, "HISS": 7.2, "r²SCAN": 7.13}, "longest_move_of_an_atom_Å": {"HSE06": 0.63, "DD-r²SCAN": 0.63, "HISS": 0.62, "r²SCAN": 0.65}, "part_of_each_relaxation_energy_from_ions_beyond_the_cell_eV": 0.14, "states": [{"charge": 3, "net_spin_μB": 0, "structure_in_HSE06": "One Zn lies 0.65 Å from a 4-fold site of Ga, with 3 N at 1.87 to 2.15 Å and 1 As at 2.42 Å. One As lies between the sites, with 2 N at 1.94 to 2.00 Å, 3 Ga at 2.40 to 2.71 Å and 1 Zn at 2.42 Å. A 4-fold site of N is empty, 2.53 Å from the Zn and 1.28 Å from the As. Those two atoms are 2.42 Å apart.", "relaxation_is_a_rough_one_from_an_extended_curve_in": "r²SCAN", "relaxation_energy_eV": {"HSE06": 0.92, "DD-r²SCAN": 0.89, "HISS": 1.1, "r²SCAN": 0.5}, "phonon_energy_meV": {"HSE06": 26, "DD-r²SCAN": 26, "HISS": 29, "r²SCAN": 22}, "Huang_Rhys_factor": {"HSE06": 31.0, "DD-r²SCAN": 30.0, "HISS": 34.0, "r²SCAN": 18.0}}, {"charge": 2, "net_spin_μB": 1, "structure_in_HSE06": "One Zn lies 0.79 Å from a 4-fold site of Ga, with 3 N at 1.90 to 2.05 Å, 1 As at 2.36 Å and 1 Ga at 2.67 Å. One As lies 0.70 Å from a 4-fold site of N, with 1 N at 1.96 Å, 2 Ga at 2.35 to 2.36 Å and 1 Zn at 2.36 Å. Those two atoms are 2.36 Å apart. Of the host's other atoms, these have drawn apart: N–Ga from 1.95 to 2.74 Å.", "relaxation_energy_eV": {"HSE06": 1.89, "DD-r²SCAN": 1.96, "HISS": 2.14, "r²SCAN": 1.81}, "phonon_energy_meV": {"HSE06": 22, "DD-r²SCAN": 22, "HISS": 25, "r²SCAN": 21}, "Huang_Rhys_factor": {"HSE06": 83.0, "DD-r²SCAN": 83.0, "HISS": 83.0, "r²SCAN": 83.0}}], "electron_capture": {"reaction": "As_N–Zn_Ga(+3) + e⁻ → As_N–Zn_Ga(+2)", "centre": "attractive", "energy_released_eV": {"HSE06": 2.98, "DD-r²SCAN": 3.35, "HISS": 3.51, "r²SCAN": 2.85}, "barrier_rests_on_an_extended_curve_in": "r²SCAN", "barrier_on_the_curves_eV": {"HSE06": "not found, as the level stops moving", "DD-r²SCAN": "not found, as the level stops moving", "HISS": "not found, as the level stops moving"}, "Marcus's_barrier_eV": {"HISS": 0.56}, "emitted_light_eV": {"HSE06": 1.09, "DD-r²SCAN": 1.39, "HISS": 1.37, "r²SCAN": 1.04}, "its_width_at_0_K_eV": {"r²SCAN": 0.38}, "doubts_on_the_cross_section": "An attractive centre often captures much faster through its hydrogen-like states.", "direct_multiphonon_cross_section_at_300_K_cm²": {"r²SCAN": 6.1e-18}, "in_HSE06": {"coupling_eV_per_u½Å": 0.011, "coupling_taken_at": "As_N–Zn_Ga(+2)", "Sommerfeld_factor_at_300_K": 22.0}}, "hole_capture": {"reaction": "As_N–Zn_Ga(+2) + h⁺ → As_N–Zn_Ga(+3)", "centre": "repulsive", "energy_released_eV": {"HSE06": 0.24, "DD-r²SCAN": 0.34, "HISS": 0.55, "r²SCAN": -0.48}, "Marcus's_barrier_eV": {"HISS": 0.18}, "absorbed_light_that_frees_the_carrier_eV": {"HSE06": 2.12, "DD-r²SCAN": 2.3, "HISS": 2.68, "r²SCAN": 1.33}, "doubts_on_the_cross_section": "The coupling was taken at a minimum beyond the stretch over which the curves follow one orbital, so it may be another orbital's. A point charge overstates the repulsion of so heavy or weakly screened a carrier.", "direct_multiphonon_cross_section_at_300_K_cm²": {"HSE06": 6.7e-24, "DD-r²SCAN": 1.5e-22, "HISS": 5e-22, "r²SCAN": "under 1e-24"}, "its_range_among_the_hybrids_in_decades": 1.9, "in_HSE06": {"coupling_eV_per_u½Å": 0.014, "coupling_taken_at": "As_N–Zn_Ga(+3)", "Sommerfeld_factor_at_300_K": 7.2e-05, "coefficient_at_300_K_cm³_per_s": 6.7e-17, "cross_section_cm²": {"150 K": "under 1e-24", "450 K": 1.2e-21}, "its_activation_energy_near_300_K_eV": 0.39}}, "agreement_between_methods": {"the_level_lies": {"in the gap's lower half": "HSE06, DD-r²SCAN and HISS", "outside the gap": "r²SCAN"}, "the_electron's_capture_is": {"inverted": "HSE06, DD-r²SCAN, HISS and r²SCAN"}, "the_hole's_capture_is": {"not inverted": "HSE06, DD-r²SCAN, HISS and r²SCAN"}, "range_of_λ_among_the_hybrids_as_percent_of_its_mean": 14}, "atoms_in_HSE06": {"orbital_that_takes_the_carrier": "By Löwdin's projections at x = 0.5 and one k-point, which can make like atoms differ, it has 44% on As1 (mostly p) and 16% on N4 (mostly p), and 5% on the half of the atoms that is furthest from the defect.", "bonds_and_near_distances_that_change_most_Å_from_+3_to_+2": ["N4–As1 2.003 → 2.941", "N3–Ga5 2.229 → 2.742", "N4–Ga6 2.331 → 1.914", "Ga4–As1 2.710 → 3.116", "N3–Zn1 2.153 → 2.046", "Ga4–N4 2.038 → 1.936"], "columns": "atom | place at x = 0, in Å from the defect's middle | move to x = 1, in Å | moments at x = 0 and 1, in μB | Bader charges likewise", "nearest_atoms": ["Zn1 | 0.51 -1.31 0.75 | -0.03 -0.19 -0.01 | 0.00 0.07 | 1.02 1.02", "As1 | -0.79 0.31 -0.49 | 0.60 0.17 0.12 | 0.00 0.42 | 0.36 -0.05", "N1 | 0.28 -0.86 2.56 | -0.01 -0.01 -0.03 | 0.00 0.04 | -1.64 -1.64", "N2 | 1.97 -1.82 -0.32 | 0.04 -0.07 0.00 | 0.00 0.04 | -1.63 -1.63", "N3 | -1.31 -1.55 -0.36 | 0.12 0.35 -0.03 | 0.00 0.03 | -1.56 -1.51", "N4 | -2.68 0.94 -0.35 | -0.38 0.14 0.08 | 0.00 0.05 | -1.59 -1.66", "Ga1 | 2.13 2.06 0.51 | -0.04 -0.06 -0.03 | 0.00 0.03 | 1.59 1.58", "Ga2 | 0.21 0.93 -2.63 | 0.09 0.02 0.01 | 0.00 0.03 | 1.57 1.54", "Ga3 | -1.58 2.24 0.69 | -0.05 -0.16 -0.15 | 0.00 0.03 | 1.53 1.51", "Ga4 | -3.02 -0.90 0.45 | 0.07 0.17 -0.06 | 0.00 0.01 | 1.69 1.70", "Ga5 | -1.30 -3.65 0.40 | -0.02 -0.16 0.05 | 0.00 0.01 | 1.67 1.61", "N5 | -1.36 1.97 -2.99 | 0.02 -0.04 0.07 | 0.00 0.07 | -1.67 -1.66", "Ga6 | -4.62 1.99 0.41 | -0.01 -0.02 -0.03 | 0.00 0.01 | 1.66 1.69"]}, "curves_in_HSE06": {"columns": "x | Q in u½Å | the cell's energy in eV above its own minimum, of As_N–Zn_Ga(+3) | of As_N–Zn_Ga(+2). Brackets mark a point that the curve leaves out, as one charge's electrons are changing their state there or before it, and a dash one that wasn't obtained.", "points": ["-0.52 | -3.77 | 2.675 | –", "-0.42 | -3.05 | 1.459 | –", "-0.31 | -2.21 | 0.627 | –", "-0.23 | -1.69 | 0.323 | (2.323)", "0.00 | 0.00 | 0.000 | (1.743)", "0.17 | 1.21 | 0.083 | 1.276", "0.33 | 2.41 | 0.250 | 0.854", "0.50 | 3.62 | 0.421 | 0.513", "0.67 | 4.82 | 0.558 | 0.250", "0.83 | 6.03 | 0.663 | 0.070", "1.00 | 7.24 | 0.779 | 0.000", "1.24 | 9.00 | 1.139 | 0.203", "1.41 | 10.19 | 1.632 | 0.634", "1.58 | 11.45 | (2.475) | 1.434", "1.75 | 12.68 | (3.707) | 2.641"]}, "host_crystal": {"primitive_cell_Å": ["3.1839 0.0000 0.0000", "-1.5920 2.7574 0.0000", "0.0000 0.0000 5.1846"], "supercell_matrix": [[3, -1, 1], [-2, -3, 2], [1, -2, -2]], "nearest_image_Å": 12.6, "means_over_directions_in_r²SCAN": {"optical_permittivity": 5.43, "static_permittivity": 9.95, "mean_longitudinal_optical_phonon_meV": 91}, "masses_of_one_band_and_valley_in_HSE06": {"electron": {"density_of_states": 0.2, "harmonic_mean": 0.2}, "hole": {"density_of_states": 1.4, "harmonic_mean": 0.51}}}, "notes_on_the_results": {"notes_with_values_in_HSE06_unless_they_name_another_method": ["In As_N–Zn_Ga(+3), As has left its site.", "The search for starts, in HSE06 or r²SCAN, met a state well under its own lowest As_N–Zn_Ga(+3), at this charge or another, in which the host had rearranged further or another defect had formed. That state wasn't taken as a start.", "At the other charge's structure As_N–Zn_Ga(+3) has a lower electronic state than the one whose values are given: by 0.07 eV in DD-r²SCAN (net spin 0 μB) and 0.06 eV in HISS (net spin 0 μB).", "As_N–Zn_Ga(+2) is never the lowest charge (a negative U), by at least 0.02 eV: +3 and +1 are equal at 0.21 eV from the valence band's edge.", "In HSE06, DD-r²SCAN and HISS the level stops moving along the line before it reaches the conduction band. An excited state, which an extended curve may follow, or other motions could still take it there, so this doesn't show that electrons are captured slowly.", "In HSE06, DD-r²SCAN and HISS the carrier changes its orbital on the defect between the minima. The curves keep to one orbital, so barriers beyond that change are less sure.", "In HSE06, DD-r²SCAN, HISS and r²SCAN an atom moves by over 0.6 Å, so one straight vibration describes the change only roughly.", "In r²SCAN the level lies outside the gap, so one of the two charges would give up its carrier to a band."]}, "run_times": ["HSE06 relaxation and search for lower electronic states in our DFT code, 3 runs (156 atoms): 33 to 43 s each on one H100.", "HSE06 in our DFT code: both charges' relaxations, the points of both curves, and the searches for lower electronic states (156 atoms): 281 s on one H100.", "HSE06 relaxation of the perfect supercell, and band edges in the primitive cell, in our DFT code (156 atoms): 19 s on one H200.", "HSE06 electron–phonon couplings with the band edges in our DFT code (156 atoms): 129 s on one H100.", "DD-r²SCAN in our DFT code: both charges' relaxations, the points of both curves, and the searches for lower electronic states (156 atoms): 287 s on one H100.", "DD-r²SCAN relaxation of the perfect supercell, and band edges in the primitive cell, in our DFT code (156 atoms): 17 s on one H200.", "HISS in our DFT code: both charges' relaxations, the points of both curves, and the searches for lower electronic states (156 atoms): 361 s on one H100.", "HISS relaxation of the perfect supercell, and band edges in the primitive cell, in our DFT code (156 atoms): 28 s on one H200.", "r²SCAN in our DFT code: both charges' relaxations, the points of both curves, and the searches for lower electronic states (156 atoms): 999 s on 32 vCPUs (Intel Xeon 6975P-C).", "r²SCAN relaxation of the perfect supercell, and band edges in the primitive cell, in our DFT code (156 atoms): 12 s on one H200."]}